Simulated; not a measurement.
{"formula": "Am4Se7S", "space_group": "P1", "property": "magnetic ground state among collinear orders", "method": {"name": "r²SCAN", "program": "dft", "known_error": "On compounds of Ce, Yb and the actinides in our tests, it told rightly whether a magnet has a net moment or is an antiferromagnet in 29 of 41, and gave moments to 30 of 43 that have no magnetic order."}, "notes": ["The moments are spins alone, and a site's is that within a sphere whose radius is about 0.4 of its atom's shortest bond.", "A label such as Am1 counts that element's sites, in the structure's order.", "The values with spin–orbit coupling rest on a further run, with no atom moved and the spins started along c. All the others leave it out.", "The polarisation is averaged over about 0.1 eV.", "Nearly all the compounds of Am from which the hull is built are copies of like elements' compounds, so a missing competing phase is likelier than usual.", "A partly filled 5f shell has several states in r²SCAN, and a calculation can end in one that is up to 0.1 eV per atom above the lowest, with another gap and another ranking of the magnetic orders. In our tests against measurement, r²SCAN bound trivalent americium too weakly, by about 0.8 eV for each Am atom, and tetravalent by 0.4. So it can make americium divalent where it really isn't.", "The moments on americium are the spins alone, without the orbital moment. In trivalent americium, the usual kind, the orbital moment cancels the spin, so americium may really have no moment.", "The fillings of the 5f orbitals in these states weren't compared, so some of the difference between them may not be a coupling of the spins.", "r²SCAN can give a metal moments that are too large, or that the real one lacks, and can choose the wrong order."], "caution": "Some of these results are doubtful; see the notes after them.", "values": {"magnetic_order": "ferromagnetic", "kind_of_order_is_decided_in_this_method": true, "net_moment_μB_per_formula_unit": 24.64, "magnetisation_T": 1.0, "site_moments_μB": {"Am1": 6.1, "Am2": 6.12, "Am3": 6.1, "Am4": 6.1, "Se1": -0.21, "Se2": -0.07, "Se3": -0.07, "Se4": -0.19, "Se5": -0.19, "Se6": -0.08, "Se7": -0.07, "S": -0.17}, "spin_polarisation_at_fermi_level_percent": 90, "with_spin_orbit": {"sizes_of_spin_moments_μB": {"Am": 5.88, "Se": 0.12, "S": 0.14}, "net_spin_moment_μB_per_formula_unit": 23.81}, "without_it_on_the_same_k_points": {"sizes_of_spin_moments_μB": {"Am": 6.1, "Se": {"from": 0.09, "to": 0.21}, "S": 0.18}, "net_spin_moment_μB_per_formula_unit": 24.47}, "list_of_orders": [{"order": "parallel spins", "energy_meV_per_magnetic_atom": 0}, {"order": "spins opposed in none of the Am3–Am4 pairs at 3.97 Å, none of the Am1–Am2 pairs at 4.09 Å, none of the Am3–Am4 pairs at 5.61 Å, all of the Am2–Am4 pairs at 5.66 Å, none of the Am1–Am2 pairs at 5.73 Å and all of the Am2–Am3 pairs at 5.74 Å", "energy_meV_per_magnetic_atom": 30}, {"order": "spins opposed in all of the Am3–Am4 pairs at 3.97 Å, half of the Am1–Am2 pairs at 4.09 Å, all of the Am3–Am4 pairs at 5.61 Å, none of the Am2–Am4 pairs at 5.66 Å, all of the Am1–Am2 pairs at 5.73 Å and none of the Am2–Am3 pairs at 5.74 Å", "energy_meV_per_magnetic_atom": 33}, {"order": "spins opposed in all of the Am3–Am4 pairs at 3.97 Å, all of the Am1–Am2 pairs at 4.09 Å, all of the Am3–Am4 pairs at 5.61 Å, all of the Am2–Am4 pairs at 5.66 Å, all of the Am1–Am2 pairs at 5.73 Å and none of the Am2–Am3 pairs at 5.74 Å", "energy_meV_per_magnetic_atom": 70}]}, "structure": {"cell": {"a": 4.117, "b": 8.191, "c": 8.51, "alpha": 90.15, "beta": 90.03, "gamma": 90.04}, "sites": [["Am", "1a", 0, 0, 0], ["Am", "1a", 0.0205, 0.4998, 0.0119], ["Am", "1a", 0.4928, 0.7647, 0.5812], ["Am", "1a", 0.5237, 0.2501, 0.5812], ["Se", "1a", 0.0155, 0.5049, 0.6584], ["Se", "1a", 0.0617, 0.2458, 0.2961], ["Se", "1a", 0.452, 0.0089, 0.2908], ["Se", "1a", 0.5039, 0.7512, 0.9298], ["Se", "1a", 0.5147, 0.2521, 0.9305], ["Se", "1a", 0.5619, 0.5101, 0.2951], ["Se", "1a", 0.9527, 0.7486, 0.2956], ["S", "1a", 0.0013, 0.0045, 0.6575]], "relaxed_in": "r²SCAN", "starting_structure": "a guess, made by putting other elements into another crystal's structure, with its cell estimated from like compounds, by learned potentials and a fit to DFT's volumes"}, "ground_state": {"method": "r²SCAN", "program": "dft", "energy_above_hull_meV_per_atom": 4}, "notes_on_the_results": {"notes": ["By their coarse meshes of k-points, the list's energies can be several meV off.", "The pairs that Se or S bridges at over 140° are Am–S–Am at 5.63 Å (154°) and 5.81 Å (155°); and Am–Se–Am at 5.75 to 5.98 Å (154 to 155°).", "This is the lowest state found from 35 collinear starts. The list's distances and energies, per Am, are from rougher runs with fewer k-points, on the structure relaxed from parallel spins. With the two compared states relaxed and with the full k-points, the best other state lies 31 meV per Am higher. The list leaves out further states, from +36 up.", "r²SCAN puts the filled 5f levels of americium too high and the empty ones too low, which can close a gap, and then makes its magnetic order and spin polarisation unreliable."]}}